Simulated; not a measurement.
{"material": "amorphous Zr₀.₇Nb₀.₃O₁.₃₁N₀.₅₆ on GaN", "family": "amorphous insulators on GaN and silicon carbide", "design": {"channel": "GaN", "host": "Zr", "guest": "Nb", "share": 0.3, "nitrogen": 0.3}, "what": "band alignment of amorphous Zr₀.₇Nb₀.₃O₁.₃₁N₀.₅₆ on GaN(0001)", "method": "The line-up is the mean of 10 stacks in r²SCAN, and the insulator's edges are the median of 6 vibrating cells in dielectric-dependent PBE0. All were quenched with the learned potential PET-MAD. The channel's edges are HSE06's, with spin–orbit coupling. The code is our DFT code, but for the channel's lattice and spin–orbit shift and the permittivity, which are VASP's. The interfaces are abrupt, with no interlayer. A stack has a gap if r²SCAN gives it over 0.3 eV at its one k-point. The others are averaged in, and the barriers are unsound if they are the majority. The optical permittivity is from r²SCAN in VASP.", "check_against_measurements": {"summary": "Barriers for holes were compared with 18 photoemission values from three groups, mostly of simple oxides on GaN. A change of insulator within one group's values was 0.63 eV off, against 1.03 eV for predicting no change, but among the metal oxides alone it was hardly better than predicting no change. Barriers for electrons failed the same check (1.6 eV off, no better than no change), and oxynitrides, the interface's own dipole and the other properties are unchecked.", "properties": {"barrier for holes": {"bar": "missed, with an error in a change of 0.63 eV, where 0.5 was allowed and predicting no change gives 1.03", "least_change_taken_as_resolved": "0.65 eV"}}, "failed": {"barrier for electrons": "an error in a change of 1.63 eV, against a bar of 0.50 and 1.60 for predicting no change"}}, "known_limit": "Against 12 measured cases on GaN and SiC, ten of this method's conduction edges were within about 0.8 eV, as often high as low. MgO's was about 3 eV too low, and that of an oxide of Al and Ti 1.5 eV too high. So a change in the barrier for electrons between insulators was no better than predicting none.", "caveats": ["By our own rule, a cell is partly crystallised if its cations' strongest Bragg peak is over half a perfect crystal's. Glassy ones have 0.15 to 0.4 of it, and some lie between.", "The hybrid's gaps of these glasses can miss those of real films by about 2 eV either way. Silica's is 9.9 eV against a measured 8.9 (Afanas'ev and Stesmans, 2000), and MgO's barriers on GaN are 2.3 eV for holes and 0.1 for electrons, against a measured 1.2 and 2.8 (Supardan and colleagues, 2019)."], "against_photoemission": "This very pair wasn't compared. In the check's ZrO₂ on GaN, the insulator's conduction edge over the channel's valence edge is 0.32 eV below one group's measured value, and the barrier for holes is 0.75 eV above one group's measured value. Nitrogen moves the valence edge, and this design may miss by another amount.", "percent_of_stacks_with_a_gap": 100.0, "channel_gap_ev": 3.154, "values": {"electron_barrier_ev": 0.121, "hole_barrier_ev": 0.144, "insulator_gap_ev": 3.419, "density_g_cm3": 5.331, "optical_permittivity": 5.913}, "standard_errors_of_sampling": {"electron_barrier_ev": 0.07, "hole_barrier_ev": 0.055, "insulator_gap_ev": 0.041, "density_g_cm3": 0.054, "optical_permittivity": 0.06}, "partly_crystallised_but_counted_with_the_rest": {"stacks": "1 of 10", "cells_of_the_glass": "0 of 6"}, "definitions": "The barrier for holes is the channel's valence edge less the insulator's, and that for electrons is the insulator's conduction edge less the channel's. By our own rule, the glass's valence edge passes over one filled level for every 20 anions, which in oxides usually puts it 0.2 to 0.7 eV under the highest, and with nitrogen can put it further. Its conduction edge passes over up to as many empty levels that are spread over fewer than ten atoms.", "run_times": ["r²SCAN and HSE06 on the channel's crystal in our DFT code (4 atoms): 11 s on 16 vCPUs (Intel Xeon).", "melt, quench and vibrations of the glass with PET-MAD, 6 runs (106 atoms): 2,060 to 2,138 s each on 4 vCPUs (AMD EPYC).", "r²SCAN relaxation of the glass in our DFT code, 6 runs (106 atoms): 208 to 1,317 s each on 16 vCPUs (AMD EPYC, Intel Xeon).", "levels of the glass in our DFT code, once with HSE06 and twice with dielectric-dependent PBE0, 6 runs (106 atoms): 224 to 548 s each on 16 vCPUs (AMD EPYC, Intel Xeon).", "melt and quench of the insulator on the channel with PET-MAD, 10 runs (282 atoms): 804 to 4,902 s each on 16 vCPUs (AMD EPYC, Intel Xeon).", "r²SCAN relaxation of the stack in our DFT code, 10 runs (372 atoms): 302 to 937 s each on 16 vCPUs (AMD EPYC, Intel Xeon)."]}